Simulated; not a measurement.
{"material": "amorphous Nb₂O₅", "defect": "Ta in place of Nb", "method": "These results are calculated by density functional theory, in the hybrid HSE06 unless a key names another functional. The film is modelled by 6 periodic cells, with no surface, which were chosen from 8 for a low energy and a wide gap. First the learned potential PET-MAD-S 1.6 quenched them from the melt at about 60 K/ps, with springs to keep hot anions from pairing. r²SCAN then aged each by keeping whichever of over 100 local disturbances lowered it, and r²SCAN+rVV10 relaxed it to zero stress. Plain r²SCAN then relaxed its atoms once more. Each site is a random Nb atom of a cell. The film only relaxes about the defect, and isn't melted or annealed with it, so an impurity that was there during growth may be bonded otherwise. Our plane-wave PAW DFT code relaxed each charge at fixed volume and spin, first in r²SCAN (500 eV) from distorted starts and from the neighbouring charges' structures, and then in HSE06 (450 eV) from the best of those, at Γ. Spin–orbit coupling and zero-point motion are left out. Charged cells have Kumagai and Oba's correction, and vertical levels that of Gake et al., both in our own code, with the film's dielectric constants from perturbation theory in r²SCAN, at Γ in one to three of its cells.", "known_error": "In our tests, mostly on vacancies, H and main-group guests in oxides and nitrides, a site's thermodynamic level in HSE06 moved by 0.05 eV in VASP at the same structures (root mean square), by 0.2 in a cell four times as large, and by 0.2 with 60% more starts, which moved a mean of six sites by 0.1. Most hardly moved, and a few by 1 eV or more. Those starts moved HSE06's vertical levels by 0.4 eV, and formation energies in both HSE06 and r²SCAN by 0.2, apart from two sites in Si₃N₄. Where we compared them, HSE06's gaps of such cells lay from about 1.5 eV under measured ones (SiO₂ and AlN) to about 1 over (Nb₂O₅), so whether a level near an edge is in a real film's gap isn't settled.", "check_against_measurements": "In HSE06, eleven vertical levels in amorphous oxides were 0.9 eV from measured absorption, photoemission and detrapping energies (root mean square), which misses our bar of 0.6, though an absorption also has the attraction that these leave out. The error in a change was 1.2 eV, against 2.1 for predicting none. HSE06's thermodynamic levels in two silicate glasses failed against redox potentials in melts: under 80% of pairs were in order, and changes were worse than predicting none. A melt compensates each charge and these cells don't, and the errors follow the defect's charge, by about 1 eV for each unit.", "warnings": ["Some of these results are doubtful; see the notes after them."], "definitions": "A level is the Fermi level at which two relaxed charges are equal in energy, whatever barrier lies between them. A vertical level keeps the atoms of its first charge, and has no attraction between electron and hole. Each method's edges are its own highest filled and lowest empty levels of the same cell with nothing added. They can be tail states, and they and the film's own traps can lie on the miscoordinated atoms that a fast quench leaves. U is the level at which a charge gains an electron less that at which it loses one. It is given only at sites where every carrier is on or beside the defect, and the spin on the Ta changes in both steps with no bond between anions made or broken, so its mean needn't be the difference of the mean levels. A carrier counts as spread if under about half of it lies in a sphere of 15 atoms' volume. So small a cell can't hold a shallow, hydrogen-like state. A state with no unpaired electron is spin-restricted. Each method has its own state of each charge, which is the lowest that it found, except that one with a spread carrier has to be 0.7 eV lower to count, and one with a carrier trapped elsewhere 0.5 eV. Charges that weren't tried can be lower, as the film itself can trap further carriers. A bond is any contact within 0.45 Å of the covalent radii's sum that no third atom bridges at over 80°. Formation energies have the Fermi level at the method's own valence edge, and exchange atoms with bcc Ta and bcc Nb. They leave out what the glass itself gained, where undoing the defect shows a gain. If the Ta held all the change, its formal valence would be the charge plus 5. An atom's spin or share is that in its Voronoi cell.", "charges_tried": ["+1", "0", "−1", "−2"], "site": "6 of 6", "place_angstrom": [0.38, 10.86, 0.09], "bonds_of_the_Nb_that_was_there_in_r2scan": "O at 1.84, O at 1.89, O at 1.98, O at 2.04, O at 2.06, O at 2.09 Å", "the_host_cells_atoms_by_number_of_bonds_in_r2scan": {"Nb": {"5": 9, "6": 20, "7": 1}, "O": {"2": 53, "3": 22}}, "structure_before_relaxing_made_from_the_r2scan_host": {"lattice_angstrom": [[11.808, 0.078, 0.172], [0.081, 12.061, 0.189], [0.17, 0.193, 11.564]], "positions_angstrom": {"Nb1": [1.4, 2.1, 8.36], "Nb2": [10.5, 6.53, 1.92], "Nb3": [9.65, 1.28, 10.69], "Nb4": [4.35, 5.59, 1.29], "Nb5": [10.53, -0.18, 7.41], "Nb6": [2.66, 8.62, 11.53], "Nb7": [7.25, 11.59, 5.54], "Nb8": [3.78, 3.42, 11.04], "Nb9": [8.13, 6.07, 8.19], "Nb10": [7.42, 11.78, 2.17], "Nb11": [10.66, 3.67, 7.76], "Nb12": [3.9, 12.07, 6.89], "Nb13": [3.47, 6.8, 9.14], "Nb14": [1.7, 10.19, 8.16], "Nb15": [0.68, 6.82, 7.58], "Nb16": [5.21, 10.24, 10.02], "Nb17": [7.76, 9.81, 8.14], "Nb18": [9.31, 5.23, 4.68], "Nb19": [3.85, 11.84, 0.8], "Nb20": [2.68, 10.87, 4.25], "Nb21": [6.18, 6.66, 3.49], "Nb22": [5.4, 8.5, 6.5], "Nb23": [10.26, 8.27, 10.38], "Nb24": [0.39, 8.08, 4.06], "Nb25": [10.78, 11.49, 3.69], "Nb26": [6.91, 3.83, 10.69], "Nb27": [8.99, 3.09, 1.9], "Nb28": [7.23, 8.33, 1.03], "Nb29": [9.76, 2.01, 5.07], "O30": [9.65, 0.31, 9.01], "O31": [8.76, 11.16, 7.08], "O32": [6.53, 8.37, 2.99], "O33": [4.56, 5.55, 3.13], "O34": [7.86, 4.0, 0.78], "O35": [9.3, 9.25, 8.92], "O36": [8.95, 4.15, 8.1], "O37": [3.13, 1.52, 7.48], "O38": [3.54, 11.09, 2.6], "O39": [8.52, 8.05, 11.17], "O40": [2.12, 8.45, 7.82], "O41": [8.92, 11.32, 3.78], "O42": [4.06, 8.52, 9.94], "O43": [11.63, 10.32, 7.73], "O44": [5.38, 2.93, 10.02], "O45": [1.07, 11.57, 3.88], "O46": [8.59, 12.14, 0.4], "O47": [10.52, 1.47, 3.41], "O48": [10.65, 0.1, 5.48], "O49": [1.2, 9.24, 1.0], "O50": [8.76, 3.35, 3.97], "O51": [7.39, 7.77, 7.79], "O52": [10.42, 3.85, 5.63], "O53": [1.55, 10.18, 10.07], "O54": [5.68, 9.51, 8.2], "O55": [1.85, -0.2, 0.31], "O56": [0.6, 7.28, 5.76], "O57": [7.88, 1.55, 2.22], "O58": [11.63, 7.89, 9.05], "O59": [11.06, 9.59, 4.28], "O60": [0.93, 3.16, 7.03], "O61": [9.0, 7.5, 2.02], "O62": [0.61, 0.41, 8.04], "O63": [2.15, 5.81, 8.1], "O64": [5.83, 7.07, 5.28], "O65": [11.31, 5.48, 7.65], "O66": [4.27, 9.58, 5.63], "O67": [11.33, 2.8, 9.3], "O68": [7.06, 9.7, 6.09], "O69": [6.43, 11.58, 3.91], "O70": [2.22, 11.02, 6.42], "O71": [6.16, 9.24, 11.4], "O72": [7.09, 10.8, 9.58], "O73": [10.04, 2.34, 0.6], "O74": [3.72, 12.33, 5.03], "O75": [10.76, 6.7, 0.09], "O76": [7.69, 5.64, 3.65], "O77": [3.58, 10.91, 8.48], "O78": [8.21, 2.59, 10.23], "O79": [10.92, 9.77, 11.18], "O80": [10.13, 4.73, 2.36], "O81": [9.44, 6.61, 9.2], "O82": [2.89, 4.44, 0.81], "O83": [3.63, 1.73, 0.57], "O84": [8.56, 5.84, 6.23], "O85": [6.29, 6.77, 12.87], "O86": [10.43, 6.61, 4.22], "O87": [5.85, 12.08, 6.72], "O88": [8.09, 1.23, 5.4], "O89": [7.86, 10.03, 1.57], "O90": [5.8, 11.97, 1.4], "O91": [12.19, 7.25, 2.57], "O92": [4.55, 7.18, 7.61], "O93": [3.89, 10.16, 11.7], "O94": [3.44, 7.24, 1.1], "O95": [5.35, 4.08, 0.52], "O96": [11.53, 12.59, 11.05], "O97": [1.99, 9.0, 4.07], "O98": [11.13, 11.21, 1.91], "O99": [4.16, 5.46, 10.14], "O100": [2.41, 2.93, 9.84], "O101": [6.97, 5.29, 9.54], "O102": [1.99, 7.28, 10.41], "O103": [4.86, 12.02, 10.57], "O104": [10.28, 1.85, 7.01], "Ta105": [0.38, 10.86, 0.09]}}, "gap_in_hse06_ev": 4.32, "gap_in_r2scan_ev": 3.23, "levels": [{"charges": "+1/0", "above_valence_edge_in_hse06_ev": 0.88, "below_conduction_edge_in_hse06_ev": 3.44, "above_valence_edge_in_r2scan_ev": 0.21, "notes_on_hse06": ["Here the spin changes on the atoms beside the Ta, and hardly on the Ta itself."]}, {"charges": "0/−1", "above_valence_edge_in_hse06_ev": 4.08, "below_conduction_edge_in_hse06_ev": 0.23, "above_valence_edge_in_r2scan_ev": 3.19, "notes_on_hse06": ["Here a carrier lies mainly on the film's atoms beyond the defect's first neighbours at charge −1, in a trap that the film has anyway or that the defect made."]}, {"charges": "−1/−2", "above_valence_edge_in_hse06_ev": 3.92, "below_conduction_edge_in_hse06_ev": 0.4, "above_valence_edge_in_r2scan_ev": 3.22, "notes_on_hse06": ["Here a carrier lies mainly on the film's atoms beyond the defect's first neighbours at charge −1 and −2, in a trap that the film has anyway or that the defect made."]}, {"charges": "0/−2", "above_valence_edge_in_hse06_ev": 4.0, "below_conduction_edge_in_hse06_ev": 0.31, "above_valence_edge_in_r2scan_ev": 3.2, "notes_on_hse06": ["Here a carrier lies mainly on the film's atoms beyond the defect's first neighbours at charge −2, in a trap that the film has anyway or that the defect made."]}], "vertical_levels": [{"from_charge": "+1", "to_charge": "0", "above_valence_edge_in_hse06_ev": 2.7, "below_conduction_edge_in_hse06_ev": 1.61}], "states_in_hse06": [{"charge": "+1", "unpaired_electrons": 1, "carriers": "on or beside the defect", "lowest_of_the_charges_tried_at_fermi_levels": "below 0.88 eV", "formation_energy_in_r2scan_ev": -0.97, "correction_included_in_hse06_ev": 0.02, "bonds_of_the_added_Ta": "O at 1.87, O at 1.92, O at 1.93, O at 2.00, O at 2.01, O at 2.11 Å", "atoms_with_most_spin": [{"atom": "O55", "spin": 0.83, "from_the_added_atom_angstrom": 2.1, "bonds": "Nb at 2.06, Ta at 2.11 Å"}, {"atom": "O93", "spin": 0.14, "from_the_added_atom_angstrom": 3.5, "bonds": "Nb at 2.01, Nb at 2.02, Nb at 2.14 Å"}], "other_minima": [{"uncorrected_energy_over_this_in_hse06_ev": -0.08, "unpaired_electrons": 1, "carriers": "some trapped elsewhere in the film"}, {"uncorrected_energy_over_this_in_hse06_ev": 0.18, "unpaired_electrons": 1}], "unpaired_electrons_tried_in_either_method": [1], "starts": {"HSE06": 4, "r²SCAN": 9}, "largest_force_ev_per_angstrom": 0.034, "relaxed_positions_of_atoms_that_moved_over_0.15_angstrom": {"Nb7": [7.22, 11.66, 5.73], "Nb10": [7.57, 11.82, 2.2], "Nb19": [4.07, 11.88, 0.78], "Nb25": [10.97, 11.55, 3.66], "O41": [9.19, 11.36, 3.39], "O45": [1.22, 11.64, 3.95], "O47": [10.74, 1.5, 3.49], "O55": [2.01, -0.35, 0.03], "O69": [6.7, 11.56, 4.0], "O72": [7.16, 10.65, 9.65], "O98": [11.49, 11.24, 1.92], "O99": [4.09, 5.37, 9.99], "O103": [5.07, 11.96, 10.61], "Ta105": [0.27, 10.68, -0.02]}}, {"charge": "0", "unpaired_electrons": 0, "lowest_of_the_charges_tried_at_fermi_levels": "above 0.88 eV and below 4.00 eV", "formation_energy_in_r2scan_ev": -0.76, "bonds_of_the_added_Ta": "O at 1.86, O at 1.91, O at 1.94, O at 2.02, O at 2.03, O at 2.06 Å", "unpaired_electrons_tried_in_either_method": [0], "starts": {"HSE06": 1, "r²SCAN": 8}, "largest_force_ev_per_angstrom": 0.032, "relaxed_positions_of_atoms_that_moved_over_0.15_angstrom": {"Nb7": [7.2, 11.65, 5.7], "O41": [9.07, 11.36, 3.5], "O69": [6.59, 11.59, 4.0], "O98": [11.34, 11.21, 1.93]}}, {"charge": "−1", "unpaired_electrons": 1, "carriers": "some trapped elsewhere in the film", "formation_energy_in_r2scan_ev": 2.43, "correction_included_in_hse06_ev": 0.0, "bonds_of_the_added_Ta": "O at 1.87, O at 1.88, O at 1.95, O at 2.02, O at 2.02, O at 2.09 Å", "atoms_with_most_spin": [{"atom": "Nb28", "spin": 0.39, "from_the_added_atom_angstrom": 5.7, "bonds": "O at 1.88, O at 1.91, O at 1.97, O at 2.05, O at 2.09, O at 2.12 Å"}], "other_minima": [{"uncorrected_energy_over_this_in_hse06_ev": 0.07, "unpaired_electrons": 1}], "unpaired_electrons_tried_in_either_method": [1], "starts": {"HSE06": 3, "r²SCAN": 9}, "largest_force_ev_per_angstrom": 0.041, "relaxed_positions_of_atoms_that_moved_over_0.15_angstrom": {"Nb7": [7.21, 11.65, 5.7], "Nb16": [5.27, 10.1, 10.11], "O41": [9.07, 11.39, 3.52], "O69": [6.59, 11.59, 4.01], "O90": [5.75, 12.03, 1.53], "O98": [11.32, 11.21, 1.92], "O103": [4.95, 11.93, 10.66]}}, {"charge": "−2", "unpaired_electrons": 0, "carriers": "some trapped elsewhere in the film", "lowest_of_the_charges_tried_at_fermi_levels": "above 4.00 eV", "formation_energy_in_r2scan_ev": 5.65, "correction_included_in_hse06_ev": 0.06, "bonds_of_the_added_Ta": "O at 1.88, O at 1.91, O at 1.95, O at 2.02, O at 2.02, O at 2.04 Å", "trapped_pairs": [{"what": "a pair of electrons", "mainly_on": [{"atom": "Nb21", "share": 0.27, "from_the_added_atom_angstrom": 7.8, "bonds": "O at 1.87, O at 1.89, O at 1.96, O at 2.04, O at 2.15 Å"}, {"atom": "Nb28", "share": 0.23, "from_the_added_atom_angstrom": 5.8, "bonds": "O at 1.94, O at 1.98, O at 2.01, O at 2.02, O at 2.05, O at 2.07 Å"}]}], "other_minima": [{"uncorrected_energy_over_this_in_hse06_ev": 0.09, "unpaired_electrons": 2}, {"uncorrected_energy_over_this_in_hse06_ev": 0.35, "unpaired_electrons": 2}], "unpaired_electrons_tried_in_either_method": [0, 2], "starts": {"HSE06": 6, "r²SCAN": 12}, "largest_force_ev_per_angstrom": 0.02, "relaxed_positions_of_atoms_that_moved_over_0.15_angstrom": {"Nb7": [7.21, 11.68, 5.72], "Nb16": [5.32, 10.01, 10.16], "Nb21": [6.13, 6.7, 3.34], "Nb28": [7.24, 8.19, 1.34], "O32": [6.05, 8.51, 2.89], "O41": [9.1, 11.41, 3.55], "O47": [10.68, 1.52, 3.47], "O54": [5.72, 9.4, 8.3], "O56": [0.47, 7.37, 5.82], "O64": [5.92, 7.24, 5.22], "O69": [6.6, 11.62, 4.03], "O85": [6.17, 6.72, 12.77], "O89": [7.76, 10.02, 1.71], "O94": [3.34, 7.11, 1.13], "O98": [11.34, 11.22, 1.93], "O99": [4.13, 5.33, 10.01], "O103": [4.98, 11.85, 10.68]}}], "notes_on_the_results": {"warnings": ["A later check found that this learned potential's quench tends to leave Nb₂O₅ too open. We haven't tested how that affects the defects."]}}